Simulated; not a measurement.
{"formula": "Cu3Al", "space_group": "Fm-3m", "property": "plasma frequency and Fermi velocity", "method": {"name": "r²SCAN", "program": "The DFT code and BoltzTraP2 26.3.1", "known_error": "In our tests on 28 metals, its plasma frequencies missed the measured ones by 13% in the median and were mostly too high, most of all in the magnets Fe and FeSn, at 1.7 and 2.6 times the measured."}, "notes": ["BoltzTraP2 interpolated the bands from 145 irreducible k-points. The sums over the Fermi surface are at 300 K, without spin–orbit coupling. The plasma frequency is Drude's, unscreened. All electrons are taken to have one mean free path λ, which isn't calculated. Correlations that make electrons heavier are left out.", "The remaining notes are on the crystal's structure and ground state.", "A real form can lie above another if it is made at high pressure or temperature. DFT can also misrank two forms, as r²SCAN puts rutile above anatase, and hcp Co above bcc."], "structure": {"cell": {"a": 5.781}, "sites": [["Cu", "4a", 0, 0, 0], ["Cu", "8c", 0.25, 0.25, 0.25], ["Al", "4b", 0.5, 0.5, 0.5]], "relaxed_in": "r²SCAN", "starting_structure": "a calculated one from the Materials Project"}, "values": {"plasma_frequency_eV": 9.25, "rms_fermi_velocity_1e5_m_per_s": 12.5, "resistivity_times_mean_free_path_1e-16_ohm_m2": 7.19}, "ground_state": {"method": "r²SCAN", "program": "dft", "energy_above_hull_meV_per_atom": 17, "magnetic_order": "none"}, "notes_on_the_results": {"notes": ["The remaining notes are on the crystal's structure and ground state.", "The crystal lies 17 meV per atom above another structure of this formula, one from the Materials Project in space group Pmmn."]}, "run_times": {"this_property": ["r²SCAN single point with band energies, 3 runs (4 atoms, 1,024 k-points): from 4 s (bands at 72 k-points) to 8 s (bands at 320 k-points) on 4 vCPUs (AMD EPYC), summing to 18 s.", "BoltzTraP2, band interpolation and Boltzmann transport, 2 runs (4 atoms, 3 bands): 5 s (145 irreducible k-points) and 6 s (72 irreducible k-points) on 4 vCPUs (AMD EPYC).", "Together these used 1.9 vCPU-minutes."]}}